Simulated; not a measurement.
{"formula": "MgAu5Bi", "space_group": "P4/mmm", "property": "Mössbauer parameters", "of": {"nucleus": "197Au"}, "method": {"name": "r²SCAN", "program": "dft", "known_error": "Those of linear gold(I) were 11 to 38% too small, and those of square-planar gold(III) up to 1.9 mm/s off, most of all where the measured one is near zero."}, "notes": ["Spin–orbit coupling is left out, which can move the gradients at and beside Au and Bi. In our tests it moved some heavy elements' by next to nothing, and Bi's in Bi₂Se₃ by over half."], "structure": {"cell": {"a": 4.042, "c": 8.7}, "sites": [["Mg", "1a", 0, 0, 0], ["Au", "1c", 0.5, 0.5, 0], ["Au", "4i", 0, 0.5, 0.2389], ["Bi", "1d", 0.5, 0.5, 0.5]], "relaxed_in": "r²SCAN", "starting_structure": "a calculated one from the Alexandria database"}, "values": {"sites": {"Au1": {"isomer_shift_mm_per_s": null, "quadrupole_splitting_mm_per_s": -1.32, "Vzz_1e21_V_per_m2": -12.4, "asymmetry": 0, "Vzz_axis": "along c"}, "Au2": {"isomer_shift_mm_per_s": null, "quadrupole_splitting_mm_per_s": 0.82, "Vzz_1e21_V_per_m2": 7.35, "asymmetry": 0.57, "Vzz_axis": "along c"}}}, "ground_state": {"method": "r²SCAN", "program": "dft", "energy_above_hull_meV_per_atom": 60, "magnetic_order": "none"}, "notes_on_the_results": {"notes": ["The parameters are for atoms at rest. Velocities are for the γ ray of 77.3 keV. The splitting has the sign of eQVzz, for the ground level's tabulated quadrupole moment Q of +547 mb (Stone, IAEA, INDC(NDS)-0833, 2021). A site's number counts its element's sites in the structure's order.", "At Au1 the isomer shift comes out as +1.55 mm/s.", "At Au2 the isomer shift comes out as +1.58 mm/s.", "By Löwdin's projections in the DFT code, Au1's d orbitals hold 9.79 electrons, and dxy + dx²−y² − (dxz + dyz)/2 − dz² is +0.02, with z along the axis of Vzz; Au2's d orbitals hold 9.75 electrons, and dxy + dx²−y² − (dxz + dyz)/2 − dz² is 0.00, with z along the axis of Vzz. These counts move charge from anions to cations, so they compare only between sites with like neighbours, and to about 0.03 electron. A positive imbalance makes Vzz more positive, but uneven p orbitals, which aren't counted, often outweigh it.", "The isomer shift is against a source in Pt, from the density at the nucleus by a straight line that is fitted to the measured shifts of 12 sites. It misses those by nearly a fifth of their range, so the shift isn't given as a value."]}, "run_times": {"this_property": ["r²SCAN single point with electric field gradients (7 atoms, 2,744 k-points): 94 s on 4 vCPUs (Intel Xeon).", "r²SCAN single point with electric field gradients on a coarser k-mesh as a check (7 atoms, 1,210 k-points): 32 s on 4 vCPUs (Intel Xeon).", "r²SCAN single point (7 atoms, 576 k-points): 20 s on 4 vCPUs (AMD EPYC).", "Together these used 9.7 vCPU-minutes."]}}